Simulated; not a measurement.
{"formula": "C4H4N2NiO10V4", "space_group": "Cmcm", "property": "orbital make-up of the electronic states", "method": {"name": "r²SCAN+rVV10, with Löwdin's projections of the states", "program": "our DFT code", "known_error": "In our tests on 61 crystals, our DFT code and VASP agreed within 0.05 eV on a centre and 1 point on a share nine times in ten, but another choice of orbitals often changes a share by 10 to 60% of itself, and typically moves a centre by 0.1 eV, or by 0.3 for an early metal's d and 0.7 for a metal's p."}, "notes": ["Our DFT code projects the states on free atoms' orbitals, made orthogonal by Löwdin's method, and our own script averages over energy, so counts and shares are approximate.", "A shell's centre is the mean energy of the middle 80% of its filled states, over all its element's atoms, and its marks are the means around their 10% and 90% points. Its count includes its share of the bonds, so a formally empty shell has one too.", "Energies are from the valence-band top, and states are counted down to −12 eV. A shell may have gaps between its marks, so its centre is a mean and needn't be a level. Weight in a distant band can pull a mark far out, and the centre too.", "The shares of the highest filled and the lowest empty state are means over any states that are degenerate with them. Those within 0.3 eV can differ, since a flatter band nearby can outweigh that state.", "The rest of the states lies in shells that aren't named, such as most elements' outer s, or in no orbital, as between the atoms. Most metals' empty p shells aren't projected on, so their neighbours' counts and shares take in part of that weight.", "The remaining notes are on the crystal's structure and ground state.", "Without a U, the gap in r²SCAN+rVV10 of a compound with moments on an open d shell can be several times too narrow.", "r²SCAN+rVV10 can choose the wrong magnetic order, or give one to a crystal that really has none."], "caution": "Some of these results are doubtful; see the notes after them.", "structure": {"cell": {"a": 14.051, "b": 6.81, "c": 11.488}, "sites": [["Ni", "4c", 0, 0.1926, 0.25], ["V", "16h", 0.2102, 0.1378, 0.1052], ["C", "8f", 0, 0.2062, 0.6503], ["C", "8f", 0, 0.4093, 0.651], ["O", "8g", 0.245, 0.6154, 0.25], ["O", "16h", 0.0981, 0.1928, 0.1242], ["O", "16h", 0.2208, 0.1322, 0.5693], ["N", "4c", 0, 0.4901, 0.25], ["N", "4c", 0, 0.8942, 0.25], ["H", "8f", 0, 0.1246, 0.5695], ["H", "8f", 0, 0.4957, 0.5727]], "relaxed_in": "r²SCAN+rVV10", "starting_structure": "a measured one from the Crystallography Open Database"}, "values": {"filled_shells": {"Ni 3d": {"electrons_per_atom": 8.2, "centre_eV": -3.02, "lower_mark_eV": -6.2, "upper_mark_eV": -1.8}, "V 3d": {"electrons_per_atom": 3.0, "centre_eV": -4.79, "lower_mark_eV": -6.6, "upper_mark_eV": -0.6}, "C 2p": {"electrons_per_atom": 2.4, "centre_eV": -6.75, "lower_mark_eV": -10.0, "upper_mark_eV": -3.1}, "O 2p": {"electrons_per_atom": 4.8, "centre_eV": -4.65, "lower_mark_eV": -6.5, "upper_mark_eV": -2.8}, "N 2p": {"electrons_per_atom": 3.2, "centre_eV": -6.26, "lower_mark_eV": -9.9, "upper_mark_eV": -3.4}, "H 1s": {"electrons_per_atom": 0.6, "centre_eV": -7.66, "lower_mark_eV": -10.1, "upper_mark_eV": -5.1}}, "shares_within_0.3_eV_of_the_valence_band_top_percent": {"V 3d": 85, "O 2p": 13, "the rest": 2}, "shares_within_0.3_eV_of_the_conduction_band_bottom_percent": {"V 3d": 56, "O 2p": 18, "Ni 3d": 13, "N 2p": 5, "C 2p": 4, "the rest": 4}, "shares_of_the_highest_filled_state_percent": {"V 3d": 82, "O 2p": 15, "the rest": 2}, "shares_of_the_lowest_empty_state_percent": {"V 3d": 68, "O 2p": 27, "the rest": 5}, "other_spins_edge_below_the_valence_band_top_eV": 1.76, "other_spins_edge_above_the_conduction_band_bottom_eV": 0.18, "top_and_bottom_have_opposite_spins": false}, "ground_state": {"method": "r²SCAN+rVV10", "program": "our DFT code", "energy_above_hull_meV_per_atom": 118, "magnetic_order": "ferromagnetic"}, "notes_on_the_results": {"notes": ["What a shell has below the lowest energy that is counted, as in the 2s bands of N, O and F, is left out, so its count can be short. That limit may run through a band here, so the marks and centres of C 2p and H 1s may depend on it."]}, "run_times": {"this_property": ["Our DFT code, r²SCAN+rVV10 single point with density of states (50 atoms, 75 k-points, 405-point k-mesh for the density of states, spin-polarised): 3.1 min on 16 vCPUs (AMD EPYC)."]}}